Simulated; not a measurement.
{"formula": "HgZnS2", "space_group": "Pmn2_1", "property": "point defect", "of": {"defect": "La on Hg's site"}, "method": {"name": "DD-RSH-CAM supercell at one k-point, with the atoms held where r²SCAN left them after a search in PBEsol, and corrected for its size", "program": "VASP 6.6.1, with our DFT code for the band gap and the permittivities, and pydefect 0.10.1 for the correction", "known_error": "Seventeen donors' levels were 0.19 eV from measured ones on average, but the six deeper than 0.1 eV were 0.4 off and the worst 1.7."}, "notes": ["Charges from +1 to −1 were calculated, in a supercell of 48 atoms whose images lie 9.6 Å apart. There, at one mean-value k-point, away from Γ, VASP relaxed eleven defect structures with PBEsol, and then, with r²SCAN, the best at each charge that the defect held. A relaxation stops, often at its first step in the second functional, once it is predicted to gain under 4 meV more in the first or 8 meV in the second, and that gain is counted. One that runs out of steps may have up to 50 meV left. The size correction (after Kumagai and Oba) uses a static permittivity of 12.1 to 14.9 by axis.", "Only the nearest neighbours are listed, so longer bonds may be left out.", "A shallow level's depth isn't the hybrid's own, since the model takes its mass and permittivity from the study in r²SCAN."], "caution": "Some of these results are doubtful; see the notes after them.", "values": {"host_band_gap_eV": 1.89, "stable_charges": [1, 0], "transition_levels": [{"charges": "+1/0", "above_valence_band_eV": 1.88, "below_conduction_band_eV": 0.01, "kind": "shallow donor"}]}, "structure": {"cell": {"a": 3.957, "b": 7.012, "c": 6.495}, "sites": [["Hg", "2a", 0, 0.1002, 0], ["Zn", "2a", 0, 0.4212, 0.4962], ["S", "2a", 0, 0.1066, 0.6062], ["S", "2a", 0, 0.4409, 0.1331]], "relaxed_in": "r²SCAN", "starting_structure": "a calculated one from the Alexandria database"}, "ground_state": {"method": "r²SCAN", "program": "our DFT code", "energy_above_hull_meV_per_atom": 39, "magnetic_order": "none"}, "notes_on_the_results": {"notes": ["VASP then ran DD-RSH-CAM on three of the defect's structures and on the perfect cell, with the atoms held. Those are the states that were stable in r²SCAN or might become so, with any other spin that lay lowest in PBEsol but that neither of the two could hold, and the hybrid hasn't tested any other charge. The valence-band top is the perfect cell's highest level, moved by r²SCAN's step from its k-point to the true top, and the gap of 1.9 eV is DD-RSH-CAM's by our DFT code. These values leave out spin–orbit coupling, which hardly changes the ground state's gap. DD-RSH-CAM's share of exact exchange falls from 100% at short range to 14% at long range, which is the inverse of the crystal's electronic permittivity, and is half way between at 0.4 Å.", "As the Fermi level rises through the gap, the defect's charge goes from +1 to 0. (+1/0) is shallow: no deeper state of its electron was found, and a hydrogen-like model with a calculated band mass of 0.14 free-electron masses binds it by roughly 0.01 eV. No negative state was found to be stable in the gap (though the crossing (+1/−1) lies only 0.40 eV inside the conduction band).", "Counting from the valence-band top, the study from r²SCAN's energies, in HSE06's gap of 1.5 eV, has (+1/0) shallow, about 0.01 eV from the conduction-band bottom by a hydrogen-like model.", "At a charge of +1, it has 5 S at 2.70 to 3.08 Å, where Hg had 4 S at 2.55 Å, and lies 0.6 Å off the site.", "In DD-RSH-CAM some of the charge is in a band at a charge of 0, so that state is left out.", "Where La has a partly filled d or f shell, its levels are less sure, since its structures and spins come from semilocal functionals, and a hybrid too can misplace such a shell. At a charge of −1 the extra electrons spread widely from each of the search's usual starting structures that settled in PBEsol, whose conduction band lies too low. So four distorted starting structures were relaxed again at a k-point where that band lies 0.77 eV higher. The lowest structure that kept those electrons localised was relaxed in r²SCAN at the usual k-point, and kept them there too.", "These further numbers aren't settled. A state at a charge of 0 isn't counted, since some of the charge is in a band. If it is counted, then by DD-RSH-CAM's own states, at +1, 0 and −1, (+1/0) lies 0.61 eV inside the conduction band. The energy of so spread an electron depends on the cell. At its one k-point, the perfect crystal's lowest empty level lies 1.00 eV above the conduction-band bottom, and the electron gains up to 0.26 eV by exchange with itself.", "The remaining notes are on the crystal's structure and ground state.", "Another structure of this formula, one built by analogy in space group P-4m2, lies 5 meV per atom below the crystal.", "Without spin–orbit coupling, a narrow gap in r²SCAN of a compound of Sb, Te, Hg or Tl can be too wide as well as too narrow."]}, "run_times": {"this_property": ["Our DFT code, r²SCAN DFPT permittivity and Born charges with their ground state (8 atoms, 128 k-points, further k-points of its own for the field's response): 17 s on 16 vCPUs (AMD EPYC).", "Our DFT code, RPA@r²SCAN dielectric matrix at one q-point with its ground state (8 atoms, 2 k-points, 752 empty bands, 150 eV screening cutoff): 9 s on 16 vCPUs (Intel Xeon).", "Our DFT code, DD-RSH-CAM single point (8 atoms, 108 k-points): 61 s on 16 vCPUs (Intel Xeon).", "Our DFT code, r²SCAN single point (8 atoms, 54 k-points): 9 s on 4 vCPUs (Intel Xeon).", "Our DFT code, HSE06 single point (8 atoms, 108 k-points): 96 s on 16 vCPUs (Intel Xeon).", "Our DFT code, r²SCAN single point with band energies (8 atoms, 108 k-points, bands at 4 k-points): 12 s on 4 vCPUs (Intel Xeon).", "Our DFT code, r²SCAN DFPT Γ-point phonons, permittivity and Born charges with their ground state (8 atoms, 128 k-points, further k-points of its own for the field's response): 47 s on 16 vCPUs (Intel Xeon).", "pydefect, finite-size charge corrections, 13 runs: 2 s each on 4 vCPUs, summing to 26 s.", "Its runs, timed or not, include those on the perfect crystal, and the semilocal search for the defect's structures."]}}